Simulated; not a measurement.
{"formula": "LaPO4", "space_group": "P2_1/c", "property": "the elastic constants, and the bulk, shear and Young's moduli, in a hybrid", "method": {"name": "small strains in a hybrid, starting from the crystal as relaxed in r²SCAN0", "program": "dft", "run_in": "r²SCAN0", "as_run": ["The DFT code strained the relaxed crystal in r²SCAN0. Its stresses are corrected for a coarse k-mesh by runs of r²SCAN."], "in_general": "The crystal is strained slightly along each independent direction, in the hybrid that relaxed it and its own magnetic order. Each cell's atoms are relaxed on a coarse k-mesh, and r²SCAN's change of stress on a fine one corrects for that, except in a magnetic or correlated insulator, or where a strain nearly closes r²SCAN's gap. The moduli are Hill's means at 0 K. The DFT code relaxes the crystal and each strained cell's atoms, and gives the stresses. Our own scripts combine them and fit the constants."}, "notes": ["The DFT code strained the relaxed crystal in r²SCAN0. Its stresses are corrected for a coarse k-mesh by runs of r²SCAN."], "values": {"bulk_modulus_in_GPa": 121, "shear_modulus_in_GPa": 57, "Young's_modulus_in_GPa": 148}, "structure": {"cell": {"a": 6.485, "b": 7.067, "c": 8.261, "beta": 126.42}, "sites": [["La", "4e", 0.1821, 0.1599, 0.2827], ["P", "4e", 0.3073, 0.6637, 0.1951], ["O", "4e", 0.1172, 0.6701, 0.6195], ["O", "4e", 0.1959, 0.5079, 0.2502], ["O", "4e", 0.3285, 0.6073, 0.0267], ["O", "4e", 0.4203, 0.2153, 0.1298]], "relaxed_in": "r²SCAN0", "starting_structure": "a measured one from the Crystallography Open Database"}, "notes_on_the_results": {"notes": ["Elastic constants in GPa (atoms relaxed under strains of about 1%, x along a and y in the plane of a and b): C₁₁ = 265, C₁₂ = 75.8, C₁₃ = 72.8, C₂₂ = 218, C₂₃ = 72.2, C₃₃ = 194, C₄₄ = 49.9, C₅₅ = 47.0, C₆₆ = 50.0, C₁₅ = −3.2, C₂₅ = −17.3, C₃₅ = −17.5, C₄₆ = −12.8.", "A polycrystal, by Hill's mean: bulk modulus 121 GPa, shear modulus 57.0 GPa, Young's modulus 148 GPa, Poisson's ratio 0.30.", "Held at the hybrid's lattice and not its own, and with its atoms relaxed, r²SCAN gives a bulk modulus of 124 GPa and a shear modulus of 55.9 GPa."]}, "run_times": {"this_calculation": ["r²SCAN relaxation in a fixed cell for the elastic constants, 9 runs (24 atoms, 60 k-points): from 25 s to 41 s (both of those: 6 steps) on 16 vCPUs (AMD EPYC), summing to 5.1 min.", "r²SCAN0 relaxation in a fixed cell for the elastic constants, 8 runs (24 atoms, 12 k-points): from 2.4 min (5 steps) to 12 min (4 steps) on 16 vCPUs, summing to 41 min.", "r²SCAN single point for the elastic constants, 12 runs (24 atoms): from 5 s (12 k-points) to 15 s (60 k-points) on 4 vCPUs (AMD EPYC), summing to 1.8 min.", "r²SCAN single point for the elastic constants, 4 runs (24 atoms, 60 k-points): 6 to 7 s each on 16 vCPUs (AMD EPYC), summing to 25 s.", "Together these used 12 vCPU-hours."]}}